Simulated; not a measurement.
{"formula": "DyCr6Ge6", "space_group": "Amm2", "property": "magnetic ground state among collinear orders", "method": {"name": "r²SCAN", "program": "our DFT code", "known_error": "On metals of V to Ni other than oxides and halides in our tests, it told rightly whether a magnet has a net moment or is an antiferromagnet in 82 of 96, made strong magnets' net moments 14% too large on average, and gave moments to 13 of 22 that have no magnetic order. Its competing phases and elements may have used one too. Put on one zero, their energies agreed within 0.13 meV per atom in nine of ten, but about one magnetic run in fifty ended in another state."}, "notes": ["The moments are spins alone, and a site's is that within a sphere whose radius is about 0.4 of its atom's shortest bond.", "A label such as Cr1 counts that element's sites, in the structure's order.", "Dy is calculated as trivalent, with its 4f electrons held in the core, so their moment and levels are left out. Its PAW file is pslibrary's, regenerated with an added f projector that was set by agreement with VASP.", "r²SCAN can give a metal moments that are too large, or that the real one lacks, and can choose the wrong order.", "r²SCAN's large moments on Cr made several metals' volumes over 5% too large in our tests."], "caution": "Some of these results are doubtful; see the notes after them.", "values": {"magnetic_order_without_4f_moments": "antiferromagnetic", "kind_of_order_is_decided_in_this_method": true, "net_moment_without_4f_moments_μB_per_formula_unit": 0.0, "site_moments_without_4f_moments_μB": {"Dy": [0.04, -0.04], "Cr1": [2.82, -2.82], "Cr2": [2.75, -2.75], "Ge2": [0.04, -0.04], "Ge3": [0.04, -0.04], "Ge1": [0.05, -0.05]}, "list_of_orders": [{"order": "the ground state's order (spins opposed in 2/3 of the Cr–Cr pairs at 2.67 Å, none at 4.12 Å, none at 4.16 Å and 1/3 at 4.63 Å)", "energy_meV_per_magnetic_atom": -259}, {"order": "spins opposed in 2/3 of the Cr–Cr pairs at 2.67 Å, none at 4.12 Å, all at 4.16 Å and 1/3 at 4.63 Å", "energy_meV_per_magnetic_atom": -236}, {"order": "spins opposed in 2/3 of the Cr–Cr pairs at 2.67 Å, none at 4.12 Å, none at 4.16 Å and 2/3 at 4.63 Å", "energy_meV_per_magnetic_atom": -231}, {"order": "spins opposed in 2/3 of the Cr–Cr pairs at 2.67 Å, all at 4.12 Å, none at 4.16 Å and 1/3 at 4.63 Å", "energy_meV_per_magnetic_atom": -196}, {"order": "parallel spins", "energy_meV_per_magnetic_atom": 0}]}, "structure": {"cell": {"a": 8.279, "b": 9.365, "c": 5.289}, "sites": [["Dy", "2a", 0, 0, 0], ["Cr", "4c", 0.2527, 0, 0.4793], ["Cr", "8f", 0.2507, 0.2437, 0.2618], ["Ge", "4c", 0.3471, 0, 0.9798], ["Ge", "4d", 0, 0.1621, 0.5073], ["Ge", "4e", 0.5, 0.1646, 0.5141]], "relaxed_in": "r²SCAN", "starting_structure": "a calculated one from the Materials Project"}, "ground_state": {"method": "r²SCAN", "program": "our DFT code", "energy_above_hull_meV_per_atom": 0}, "notes_on_the_results": {"notes": ["By their coarse meshes of k-points, the list's energies can be several meV off.", "The crystal's relaxation began in space group P6/mmm with 13 atoms in the primitive cell, and didn't keep that symmetry.", "Spins are opposed in all of the Cr1–Cr2 pairs at 2.56 Å and in all of the Cr2–Cr2 pairs at 2.65 Å. The spins form (001) layers 1.1 to 1.5 Å apart, two up and two down. In the usual hexagonal axes of the undistorted crystal, they are (110) layers.", "This is the lowest state found from 30 collinear starts. The list's distances and energies, per Cr, are from rougher runs with fewer k-points, on one structure close to the final one. With the two compared states relaxed and with the full k-points, this state lies 244 meV per Cr below parallel spins. The list leaves out further states, from −190 up.", "By our own fit to the orders' energies, the Cr–Cr pairs at 2.67 Å favour opposed spins, yet this order has 1/3 of them parallel. So a non-collinear order, which this search leaves out, is likely to be lower."]}}